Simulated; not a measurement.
{"formula": "Y3Fe5O12", "space_group": "Ia-3d", "property": "magnetocrystalline anisotropy and orbital moments", "method": {"name": "r²SCAN with spin–orbit coupling, by second variation with a local stand-in for r²SCAN's exchange–correlation kernel in the spins' response", "program": "dft", "known_error": "We haven't tested its orbital moments against measurements."}, "notes": ["In the calculated order, spins are opposed in all of the Fe1–Fe2 pairs at 3.46 Å and in none of the Fe2–Fe2 pairs at 3.79 Å. An element's sites are numbered as they come in the structure. The real crystal's pattern can be another.", "The crystal and its order are cubic, so to second order in the coupling no direction is favoured. The fourth-order constant that is left isn't calculated.", "Orbital moments are means over a site's atoms, within atomic spheres, in second variation, and positive where parallel to the atom's spin.", "The finest k-mesh has 27 points, with 492 empty bands and a smearing of 0.05 eV.", "The remaining notes are on the crystal's structure and ground state.", "In our tests on oxides, the gap in r²SCAN with a U missed measured ones by 0.5 eV on average, and was about as often too wide as too narrow.", "r²SCAN+U can choose the wrong magnetic order, or give one to a crystal that really has none."], "values": {"anisotropy_constant_MJ_per_m3": null, "spin_magnetisation_T": 0.24, "orbital_moments_μB": {"spins along a": {"Fe1": 0.013, "Fe2": 0.012}}}, "measured": ["Measured: saturation magnetisation 0.175 T (garnet, nominal value).", "Measured: saturation magnetisation 0.175 T (garnet, 293 K).", "Measured: saturation magnetisation 0.175 T (garnet, 300 K)."], "structure": {"cell": {"a": 12.394}, "sites": [["Y", "24c", 0.125, 0, 0.25], ["Fe", "16a", 0, 0, 0], ["Fe", "24d", 0.375, 0, 0.25], ["O", "96h", 0.0268, 0.0568, 0.6507]], "relaxed_in": "r²SCAN+U (U = 2.5 eV on Fe)", "starting_structure": "a measured one from the Crystallography Open Database"}, "ground_state": {"method": "r²SCAN+U", "program": "dft", "energy_above_hull_meV_per_atom": 0, "magnetic_order": "ferrimagnetic"}, "notes_on_the_results": {"notes": ["Spin–orbit coupling is added to the collinear state by second variation. In r²SCAN the spin moments within atomic spheres are Fe1 −3.84, Fe2 3.58, O 0.08 μB. This calculation leaves out the U, so its moments and gap differ from the ground state's. Without spin–orbit coupling, and on a rough k-mesh, the gap is about 1.5 eV.", "The remaining notes are on the crystal's structure and ground state.", "The crystal's relaxation began in space group R-3 with 80 atoms in the primitive cell, and ended within 0.03 Å of the higher symmetry of space group Ia-3d."]}, "run_times": {"this_property": ["r²SCAN single point with force-theorem magnetic anisotropy (80 atoms, 3×3×3 k-mesh, spin-polarised): 3.3 min on 16 vCPUs (AMD EPYC)."]}}